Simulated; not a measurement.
{"formula": "ScAl7N8", "space_group": "Cm", "property": "a dopant's or impurity's charge states, levels and formation energy", "of": {"defect": "Sn on Sc's site"}, "series": ["Guests on Sc's site in ScAl7N8 (Cm)", "Sn on Sc's site in different crystals"], "results": {"r²SCAN": {"method": {"name": "r²SCAN supercell at one k-point, searched from several starting structures in PBEsol, corrected for its size, and set against HSE06's band edges, with the energies of the states that are stable or nearly so from a larger supercell of 128 atoms", "program": "VASP 6.6.1 for the supercells and the alignment of the band edges, and our DFT code for the host's permittivities, gap in HSE06 and competing phases, with our own scripts for the search, the relaxations and the size correction", "known_error": "As it's run here, 16 levels of single donors were 0.12 eV from measured ones on average, or 39% of their mean depth. It gave no value for 4 more, which may be the harder ones. The tests of the method as it's run here weren't blind: the calculation, and our rules for which values count, were refined after results on those cases had been seen, though nothing was fitted to them. With earlier builds and no larger supercell, a blind test missed our pass mark on 20 donors, whose depths were 0.15 eV from measured ones on average (75% of the mean depth). Formation energies were checked only for 8 interstitial 3d metals in Si, and were 0.43 eV (16%) from measured ones on average, and mostly too low.", "formation_energies": "They are VASP's, all raised by 0.04 eV, which is our DFT code's difference from it on single points at a charge of +1, each with its own elements. That is because VASP's PAW files here are lighter."}, "values": {"host_band_gap_in_HSE06_eV": 5.35, "stable_charges": null, "transition_levels": [{"charges": "+1/0", "above_valence_band_eV": null, "below_conduction_band_eV": null}, {"charges": "0/-1", "above_valence_band_eV": null, "below_conduction_band_eV": null}], "formation_energy_with_fermi_level_at_valence_band_top_eV": {"+1": -2.22, "0": null, "-1": 7.23, "-2": 13.01}, "formation_energy_with_fermi_level_in_mid_gap_eV": 0.45, "growth_for_these_energies": {"favours_the_defect": "most", "chemical_potentials_from_elements_at_0_K_eV": {"Sn": 0.0, "Sc": -3.33}, "in_equilibrium_with": ["the phases into which the crystal would decompose, in its place", "N₂ gas at 1000 K and 1 bar", "elemental Sn", "solid ScN from the Materials Project"]}, "unpaired_electrons": {"+1": 0, "0": 1, "-1": 0}}, "bader_charges": {"method": "Bader's partition of r²SCAN's density in our DFT code, on VASP's structures and spins, in units of e. They are usually much smaller than formal charges.", "by_the_cell's_charge": {"+1": {"guest": 2.07, "atom_that_it_replaces": 1.87, "nearest_neighbours": [{"element": "N", "count": 4, "mean_charge": -2.21, "in_the_perfect_crystal": -2.34}]}, "−1": {"guest": 1.06, "atom_that_it_replaces": 1.87, "nearest_neighbours": [{"element": "N", "count": 3, "mean_charge": -2.28, "in_the_perfect_crystal": -2.34}]}}}, "second_code": {"method": "Our DFT code repeated the stable states in r²SCAN as single points on VASP's structures and spins, with its own PAW files and its own energies of the elements. It then searched each for a lower electronic state, with the spin free and the atoms held. The structures, the band edges, any change in a larger supercell and any hydrogen-like estimate are taken from the first calculation, so those aren't checked. For a localised carrier only the closed shell at its structure was repeated, since its energy is taken from that.", "formation_energy_from_the_elements_in_mid_gap": {"VASP_eV": 3.74, "dft_eV": 3.78, "difference_as_percent": 1.1}, "search_by_charge": {"+1": "It found no state more than 0.05 eV lower.", "−1": "It found no state more than 0.05 eV lower."}}}, "HSE06": {"method": {"name": "HSE06 supercell at one k-point, with the atoms relaxed from where r²SCAN left them after a search in PBEsol, and corrected for its size, with r²SCAN's changes of energy in a larger supercell of 128 atoms", "program": "Our DFT code, after the semilocal runs in VASP 6.6.1, with our own scripts for the search, the relaxations and the size correction", "known_error": "As it's run here, 19 levels of single donors were 0.10 eV from measured ones on average, or 32% of their mean depth. It gave no value for 1 more, which may be the harder ones. The tests of the method as it's run here weren't blind: the calculation, and our rules for which values count, were refined after results on those cases had been seen, though nothing was fitted to them. With an earlier build of VASP, no larger supercell and the atoms held, a blind test missed our pass mark on 20 donors, whose depths were 0.13 eV from measured ones on average (59% of the mean depth)."}, "values": {"host_band_gap_eV": 5.35, "stable_charges": [1, -1], "transition_levels": [{"charges": "+1/-1", "above_valence_band_eV": 4.67, "below_conduction_band_eV": 0.67}]}}, "DD-RSH-CAM": {"method": {"name": "DD-RSH-CAM supercell at one k-point, with the atoms relaxed from where r²SCAN left them after a search in PBEsol, and corrected for its size, with r²SCAN's changes of energy in a larger supercell of 128 atoms", "program": "Our DFT code, after the semilocal runs in VASP 6.6.1, with our own scripts for the search, the relaxations and the size correction", "known_error": "As it's run here, 20 levels of single donors were 0.15 eV from measured ones on average, or 50% of their mean depth, and mostly too deep. The tests of the method as it's run here weren't blind: the calculation, and our rules for which values count, were refined after results on those cases had been seen, though nothing was fitted to them. With an earlier build of VASP, no larger supercell and the atoms held, a blind test missed our pass mark on 17 donors, whose depths were 0.19 eV from measured ones on average (79% of the mean depth)."}, "values": {"host_band_gap_eV": 6.0, "stable_charges": [1, -1], "further_charges_may_be_stable": true, "transition_levels": [{"charges": "+1/-1", "above_valence_band_eV": 5.26, "below_conduction_band_eV": 0.74}]}}}, "formation_energy_from_the_elements_in_mid_gap": {"about": "The guest comes from its element at 0 K, and any atom that it replaces returns to its own, so no compound limits their chemical potentials. The Fermi level is in the middle of HSE06's gap, and each method has its own lowest charge there. The elements have r²SCAN's structures and magnetic orders in each method, but for weak moments and moves worth under 0.05 eV, and any change that r²SCAN found in a larger supercell is added in each. Unless it's noted otherwise, the r²SCAN and rev-vdW-DF2 values are VASP's, shifted by our DFT code's difference from it on single points in r²SCAN. The HSE06 value comes from the same code and supercells as its levels, with no dispersion forces. The rev-vdW-DF2 value comes from single points in VASP on r²SCAN's structures and spins, at each charge within 0.5 eV of the lowest in r²SCAN. HSE06's and rev-vdW-DF2's formation energies haven't been checked against measurements. HSE06's value rests on elemental Sc, and a hybrid is poorly suited to a metal with partly filled d bands.", "r²SCAN": {"program": "VASP, shifted towards our DFT code", "charge": 1, "energy_eV": 3.78}, "HSE06": {"program": "our DFT code", "charge": 1, "energy_eV": 3.87, "by_charge_with_fermi_level_at_valence_band_top_eV": {"+1": 1.19, "−1": 10.54}}, "rev-vdW-DF2": {"program": "VASP, shifted towards our DFT code", "charge": 1, "energy_eV": 3.76}, "agreement": {"on_the_sign": "they agree", "spread_eV": 0.11, "spread_as_percent_of_the_mean_size": 3}}, "explaining_quantities": {"about": "These are for the first supercell, and the charges that came out stable, except those whose energy is only an estimate. Each functional relaxes from the last one's structure, and stops once it's predicted to gain under 8 meV more (16 in r²SCAN, after its first step), so distances may be a few hundredths of an Å off its own minimum, or still the last one's. One k-point can split bonds that should be equal, by as much as 6% for a soft centre in a narrow gap, and so a splitting of that size doesn't show a real distortion. A guest's move off its site may be false too. Orbitals are Kohn–Sham ones at the supercell's one k-point, which misses the band edges, and count from that functional's own valence-band top with no correction for the cell's charge, so they aren't transition levels. The nearest atoms needn't all be bonded.", "host_band_edges_on_r²SCAN's_structure_with_the_mean_potentials_aligned": {"r²SCAN": {"valence_band_top_eV": 0.0, "conduction_band_bottom_eV": 4.67}, "HSE06": {"valence_band_top_eV": -0.62, "conduction_band_bottom_eV": 4.72}}, "host_static_permittivity_in_r²SCAN_principal_values": [8.4, 8.5, 10.1], "r²SCAN": {"moments_and_shares": "within VASP's atomic spheres", "nearest_atoms_of_the_replaced_atom_Å": {"N": [2.03, 2.03, 2.04, 2.07]}, "by_charge": {"+1": {"is_settled": false, "nearest_atoms_Å": {"N": [2.01, 2.01, 2.01, 2.04]}, "guest_off_its_site_Å": 0.03, "largest_move_of_a_host_atom_Å": 0.04, "the_cell's_moment_μB": 0, "highest_filled_orbital": {"eV": -0.07, "percent_on_the_guest": 0}, "lowest_empty_orbital": {"eV": 4.84, "percent_on_the_guest": 18}}, "0": {"is_settled": false, "nearest_atoms_Å": {"N": [2.09, 2.09, 2.13, 2.21]}, "guest_off_its_site_Å": 0.15, "largest_move_of_a_host_atom_Å": 0.24, "percent_of_the_trapped_carrier_on_the_guest": 31}, "-1": {"is_settled": false, "nearest_atoms_Å": {"N": [2.11, 2.11, 2.12, 2.72]}, "guest_off_its_site_Å": 0.13, "largest_move_of_a_host_atom_Å": 0.77, "the_cell's_moment_μB": 0, "highest_filled_orbital": {"eV": 2.9, "percent_on_the_guest": 34}, "lowest_empty_orbital": {"eV": 5.14, "percent_on_the_guest": 14}}}}, "HSE06": {"moments_and_shares": "Hirshfeld's and Voronoi's, in our DFT code", "nearest_atoms_of_the_replaced_atom_Å": {"N": [2.02, 2.02, 2.03, 2.07]}, "by_charge": {"+1": {"nearest_atoms_Å": {"N": [2.02, 2.02, 2.02, 2.05]}, "guest_off_its_site_Å": 0.04, "largest_move_of_a_host_atom_Å": 0.04, "the_cell's_moment_μB": 0, "highest_filled_orbital": {"eV": -0.1, "percent_on_the_guest": 0}, "lowest_empty_orbital": {"eV": 5.65}}, "-1": {"nearest_atoms_Å": {"N": [2.11, 2.11, 2.12, 2.74]}, "guest_off_its_site_Å": 0.14, "largest_move_of_a_host_atom_Å": 0.81, "the_cell's_moment_μB": 0, "highest_filled_orbital": {"eV": 2.99, "percent_on_the_guest": 30}, "lowest_empty_orbital": {"eV": 5.86, "percent_on_the_guest": 14}}}}, "DD-RSH-CAM": {"moments_and_shares": "Hirshfeld's and Voronoi's, in our DFT code", "nearest_atoms_of_the_replaced_atom_Å": {"N": [2.02, 2.02, 2.03, 2.07]}, "by_charge": {"+1": {"nearest_atoms_Å": {"N": [2.02, 2.02, 2.02, 2.05]}, "guest_off_its_site_Å": 0.04, "largest_move_of_a_host_atom_Å": 0.04, "the_cell's_moment_μB": 0, "highest_filled_orbital": {"eV": -0.12, "percent_on_the_guest": 0}, "lowest_empty_orbital": {"eV": 6.52, "percent_on_the_guest": 13}}, "-1": {"nearest_atoms_Å": {"N": [2.11, 2.11, 2.12, 2.76]}, "guest_off_its_site_Å": 0.12, "largest_move_of_a_host_atom_Å": 0.81, "the_cell's_moment_μB": 0, "highest_filled_orbital": {"eV": 3.17, "percent_on_the_guest": 31}, "lowest_empty_orbital": {"eV": 6.7, "percent_on_the_guest": 13}}}}}, "structure": {"host": {"relaxed_in": "r²SCAN", "relaxed_by": "our DFT code", "cell": {"a": 10.037, "b": 6.322, "c": 7.426, "beta": 132.42}, "sites": [["Sc", "2a", 0, 0, 0], ["Al", "2a", 0.0914, 0, 0.6677], ["Al", "2a", 0.5068, 0, 0.0055], ["Al", "2a", 0.5827, 0, 0.6645], ["Al", "4b", 0.2545, 0.253, 0.5017], ["Al", "4b", 0.3413, 0.2476, 0.1728], ["N", "2a", 0.2063, 0, 1.0004], ["N", "2a", 0.2828, 0, 0.6684], ["N", "2a", 0.7005, 0, 0.0034], ["N", "2a", 0.7621, 0, 0.6476], ["N", "4b", 0.0329, 0.2643, 0.1804], ["N", "4b", 0.4455, 0.2523, 0.5034]], "starting_structure": "an ordered model of a disordered alloy, made by putting other elements into a structure from the Materials Project or the Crystallography Open Database and relaxing it with the learned potential PET-OMat"}, "defect_in_r²SCAN": {"supercell_vectors_Å": [[-5.012, 6.322, 5.48], [5.012, 6.322, -5.48], [-5.026, 6.322, -5.484]], "the_16_nearest_atoms_from_the_guest_by_charge_Å": {"+1, not settled": [["N", -0.61, 1.65, 0.97], ["N", -0.61, -1.65, 0.98], ["N", -0.65, 0.0, -1.91], ["N", 2.04, 0.0, 0.01], ["N", -3.07, 0.0, 0.02], ["Al", -2.53, -1.59, 0.95], ["Al", -2.53, 1.59, 0.95], ["Al", 2.54, -1.59, 0.96], ["Al", 2.54, 1.59, 0.96], ["Al", 0.01, -1.58, -2.74], ["Al", -2.57, 0.0, -1.84], ["Al", 0.01, 1.58, -2.74], ["Al", 2.57, 0.0, -1.85], ["Al", 0.01, -3.17, 0.02], ["Al", 0.01, 3.18, 0.02], ["Al", 0.01, 1.59, 2.77]], "0, not settled": [["N", -0.73, 1.62, 1.11], ["N", -0.69, -1.66, 1.07], ["N", -0.85, -0.06, -1.95], ["N", 2.2, -0.06, 0.14], ["Al", -0.08, 1.51, -2.64], ["Al", 2.51, -0.04, -1.73], ["Al", -0.07, 3.1, 0.12], ["Al", -0.09, -1.62, -2.65], ["Al", 2.5, 1.54, 1.07], ["N", -3.18, -0.04, 0.11], ["Al", 2.51, -1.64, 1.07], ["Al", -0.07, -3.18, 0.12], ["Al", -2.61, 1.54, 1.04], ["Al", -2.59, -1.61, 1.03], ["Al", -2.7, -0.05, -1.76], ["Al", -0.07, 1.55, 2.86]], "-1, not settled": [["N", -0.83, 1.66, 1.01], ["N", -0.83, -1.66, 1.01], ["N", -0.87, 0.0, -1.93], ["N", 2.72, 0.0, -0.02], ["Al", -0.11, 3.11, 0.04], ["Al", -0.11, -3.11, 0.04], ["Al", -0.12, 1.54, -2.71], ["Al", -0.12, -1.54, -2.71], ["Al", 2.53, 1.57, 0.95], ["Al", 2.53, -1.57, 0.95], ["Al", 2.55, 0.0, -1.86], ["Al", -0.11, 1.58, 2.73], ["Al", -0.11, -1.59, 2.73], ["Al", -2.7, 1.56, 0.94], ["Al", -2.7, -1.56, 0.94], ["Al", -2.75, 0.0, -1.81]]}}}, "notes": {"on all the methods": ["Charges from +1 to −3 were calculated, in a supercell of 64 atoms whose images lie 9.8 Å apart. There, at one mean-value k-point, away from Γ, VASP relaxed 55 defect structures with PBEsol, and then, with r²SCAN, the best at each charge that the defect held. A relaxation stops, often at its first step in the second functional, once it is predicted to gain under 4 meV more in the first or 8 meV in the second (16 after its first step), and that gain is counted. One that runs out of steps may have up to 50 meV left. The size correction (after Kumagai and Oba) uses a static permittivity of 8.4 to 10.1 by axis. Of the structures in PBEsol, 24 began from random distortions, at charges of +1, 0, −1 and −2. Where PBEsol left other forms near the best there, the lowest few were relaxed in r²SCAN too. Last, five in PBEsol began from the best structure of a nearby charge. That stage found no clearly lower state that is counted.", "Only the nearest neighbours are listed, so longer bonds may be left out.", "Every value leaves out spin–orbit coupling, which in r²SCAN hardly changes the host's gap.", "The host was relaxed with its symmetry kept. On a coarser k-mesh that both codes took, VASP's gap with the supercell's PAW files differs from our DFT code's in HSE06 by −0.011 eV (−0.2%), and in DD-RSH-CAM by −0.051 eV (−0.8%). The conduction-band bottom is set by our DFT code's gap, so depths below it from VASP's cells would change by as much against VASP's own.", "DD-RSH-CAM's share of exact exchange comes from the electronic permittivity in r²SCAN, and wasn't made self-consistent. Fitted to the screening in the random-phase approximation on r²SCAN's bands, its inverse range is 1.42 Å⁻¹.", "The search can still miss a lower structure. In 91 settled defects of a random sample, twelve further random starting structures at each charge that they held lowered the least energy at some Fermi level by over 0.1 eV in 11, in r²SCAN's first supercell. The median of those falls was 0.4 eV (17% of the gap), and the largest 1.9 eV. Counting unstable charges too, 27 of 424 states fell by over 0.1 eV. This record's values include no such further random structures.", "To scale any error here, 0.1 eV is 1.9% of this crystal's gap in HSE06. The tests and other runs of ours that the methods' notes cite mostly used earlier builds of the programs."], "on r²SCAN": ["Aligned by the mean electrostatic potential, HSE06's valence-band top lies 0.62 eV below r²SCAN's, and its conduction-band bottom 0.05 eV above r²SCAN's, whose gap is 4.67 eV with the supercell's settings. Unless it is said below, a deep level stays put while those edges move, so its depth changes by that edge's shift.", "With r²SCAN, VASP also relaxed the states that are stable or nearly so in a larger supercell, of 128 atoms whose images lie 11.9 Å apart, and corrected them likewise. That changed their energies by −0.03 eV at +1, −0.05 eV at 0 with the electron trapped and +0.08 eV at −1. The results include those changes, while the structures and the relaxation that follows a capture are the first cell's. Any other charge takes the change of the nearest one that was repeated without a trapped carrier. Counting from the valence-band top, the first cell alone gave (+1/0) at 4.33 eV; (0/−1) unsettled at 5.00 eV. Not all of that is settled.", "The charges' crossing (+1/−1) lies 4.73 eV above the valence-band top.", "At a charge of +1, it has 4 N at 2.01 to 2.04 Å, where Sc had 4 N at 2.02 to 2.07 Å. At a charge of −1, it has 3 N at 2.12 Å, where Sc had 4 N at 2.02 to 2.07 Å (of which 1 N is now 2.72 Å away), and one N atom has moved 0.8 Å away from the defect's site. At a charge of 0 the defect has the localised electron. 31% of its orbital is on one Sn, with 47% in all on three N nearby. The Sn's 4 bonds to N, of 2.01 to 2.04 Å, lengthen by between 0.08 and 0.17 Å.", "These energies put the crystal 84 meV per atom above its competing phases of other formulas, so it is taken as level with them, which narrows the chemical potentials' range or fixes them.", "The following capture's numbers are only for information, and aren't settled, since the energy of one of its two charges isn't. At a charge of 0 the defect can capture a hole from the valence-band top, which frees 4.31 eV. The atoms then move, by 1.9 amu^½ Å in mass-weighted distance, and give 1.08 eV to phonons, so the emission peaks at 3.24 eV. Of that relaxation, 0.23 eV is the correction for the cell's size, mostly for the ions' polarisation beyond it. The motion and its forces are only those within the cell. By the forces that set off that motion, the phonons' mean energy is 73 meV, and so the Huang–Rhys factor is 15. That makes the band 0.66 eV wide at half its height in the cold, and 0.70 eV at 300 K. The two states' parabolas cross 2.4 eV up, which is the classical barrier to capture without light. Any error in HSE06's gap passes into these energies.", "At a charge of 0 the electron is loosely trapped. In our tests such ones came out up to 1.1 eV deeper than in HSE06, so that charge's energy and levels aren't settled.", "These numbers aren't settled, and are only for information. The charges that came out stable are +1, 0 and −1. With the Fermi level at the valence-band top, the formation energy came out at 2.09 eV at a charge of 0. A localised carrier's energy is from an orbital of the distorted cell without it, and moves with its band edge from r²SCAN to HSE06. Counted from the valence-band top, the runs put the level (+1/0) at 4.31 eV and the level (0/−1) at 5.14 eV.", "With the Fermi level at the valence-band top, the formation energy is 19.07 eV at a charge of −3. By these runs that charge is never stable, and in a larger cell the defect may not keep it.", "N₂ is taken as no richer than at 1000 K and 1 bar, and all else is at 0 K. With the Fermi level less than 2.22 eV above the valence-band top its energy is below zero, so it would form until it had pushed the Fermi level back. No growth is in equilibrium with so unstable a crystal. ", "HSE06 often makes so wide a gap too narrow, by a few tenths of an eV or, in the widest, by over 2 eV, so levels may lie further from one edge or both than is given, and one just inside the true gap may be missed. The edges' error also passes into the formation energies of charged states, and of those with a shallow or localised carrier.", "The chemical potentials rest on energies at 0 K in r²SCAN, by our DFT code, of the elements, the host and any competing phases, each relaxed within its symmetry and searched for lower magnetic states in small cells. Those phases were picked from lists of known and predicted crystals by earlier calculations and learned potentials' estimates, so one may have been missed. Unmeasured cells that seem to be only the host with a little of the guest weren't counted."], "on HSE06": ["Our DFT code then relaxed the perfect cell and six of the defect's structures in HSE06, on the same lattice. The perfect cell's atoms moved by up to 0.01 Å, which gained 0.01 eV, and the defect's structures were given the same moves beforehand. The valence-band top and the gap of 5.35 eV are HSE06's by our DFT code for the crystal's own cell, whose atoms were relaxed likewise, but on a k-mesh and with its symmetry kept. That hardly changed the gap.", "At each structure's end our DFT code searched for a lower electronic state, with the net spin free. The atoms were held in that search, so it can miss a state that is lower only once they have moved. For the states that count it found none more than 0.03 eV lower.", "With r²SCAN, VASP also relaxed the states that are stable or nearly so in a larger supercell, of 128 atoms whose images lie 11.9 Å apart, and corrected them likewise. That changed their energies by −0.03 eV at +1, −0.05 eV at 0 and +0.08 eV at −1. HSE06 wasn't run in that cell, and its energies at those charges are given the same changes. Any other charge takes the change of the nearest one that was repeated without a trapped carrier. Where its own electron is spread and not trapped, that state takes the change of the one without it.", "As the Fermi level rises through the gap, the defect's charge goes from +1 to −1. (+1/−1) lies 4.67 eV above the valence-band top and 0.67 eV below the conduction-band bottom. It takes more than one electron at once (negative U), and there the charge 0 lies 0.12 eV higher.", "Counting from the valence-band top, the study from r²SCAN's energies, in the same gap, has (+1/0) at 4.31 eV; (0/−1) unsettled at 5.14 eV. That study's energy at a charge of 0 isn't plain r²SCAN's, whose self-interaction tends to spread a carrier. The trapped electron's energy is taken from its orbital, as calculated in the same structure without that carrier. Not all of that study's levels are settled.", "At a charge of +1, it has 4 N at 2.02 to 2.05 Å, where Sc had 4 N at 2.02 to 2.06 Å. At a charge of −1, it has 3 N at 2.12 Å, where Sc had 4 N at 2.02 to 2.06 Å (of which 1 N is now 2.74 Å away), and one N atom has moved 0.8 Å away from the defect's site.", "The defect's own relaxation in HSE06 gained 0.01 eV at +1, 0.07 eV at 0, 0.02 eV at −1, 0.01 eV at −2 and 0.02 eV at −3. With self-interaction taken out, the study in r²SCAN traps an electron 1.03 eV from the conduction-band bottom, at a charge of 0. Methods can differ by half an eV or more on such a carrier, even on one structure.", "The following capture's numbers are only for information, and aren't settled, since one of its two states isn't counted as stable. At a charge of −1 the defect can capture a hole from the valence-band top, which frees 4.55 eV. The atoms then move, by 3.9 amu^½ Å in mass-weighted distance, and give 1.31 eV to phonons, so the emission peaks at 3.24 eV. Of that relaxation, 0.22 eV is the correction for the cell's size, mostly for the ions' polarisation beyond it. The motion and its forces are only those within the cell. By the forces that set off that motion, the phonons' mean energy is 58 meV, and so the Huang–Rhys factor is 23. That makes the band 0.65 eV wide at half its height in the cold, and 0.72 eV at 300 K. The two states' parabolas cross 2.0 eV up, which is the classical barrier to capture without light. Any error in HSE06's gap passes into these energies. This capture is at the level (0/−1), 4.55 eV above the valence-band top and 0.80 eV below the conduction-band bottom. That isn't among the levels above, since the state at a charge of 0 misses being stable by 0.12 eV where it comes nearest. In that state, with one unpaired electron and 63% of the atoms' spin on one Sn and three N, it has 4 N at 2.08 to 2.13 Å, where Sc had 4 N at 2.02 to 2.06 Å.", "HSE06 often makes so wide a gap too narrow, by a few tenths of an eV or, in the widest, by over 2 eV, so levels may lie further from one edge or both than is given, and one just inside the true gap may be missed."], "on DD-RSH-CAM": ["Our DFT code then relaxed the perfect cell and seven of the defect's structures in DD-RSH-CAM, on the same lattice. The perfect cell's atoms moved by up to 0.01 Å, which gained 0.01 eV, and the defect's structures were given the same moves beforehand. The valence-band top and the gap of 6.00 eV are DD-RSH-CAM's by our DFT code for the crystal's own cell, whose atoms were relaxed likewise, but on a k-mesh and with its symmetry kept. That hardly changed the gap. DD-RSH-CAM's share of exact exchange falls from 100% at short range to 22% at long range, which is the inverse of the crystal's electronic permittivity, and is half way between at 0.3 Å.", "At each structure's end our DFT code searched for a lower electronic state, with the net spin free. The atoms were held in that search, so it can miss a state that is lower only once they have moved. For the states that count it found none more than 0.03 eV lower.", "With r²SCAN, VASP also relaxed the states that are stable or nearly so in a larger supercell, of 128 atoms whose images lie 11.9 Å apart, and corrected them likewise. That changed their energies by −0.03 eV at +1, −0.05 eV at 0 and +0.08 eV at −1. DD-RSH-CAM wasn't run in that cell, and its energies at those charges are given the same changes. Any other charge takes the change of the nearest one that was repeated without a trapped carrier. Where its own electron is spread and not trapped, that state takes the change of the one without it.", "As the Fermi level rises through the gap, the defect's charge goes from +1 to −1. (+1/−1) lies 5.26 eV above the valence-band top and 0.74 eV below the conduction-band bottom. It takes more than one electron at once, but there the charge 0 lies 0.10 eV higher, so near that a negative U isn't shown.", "Counting from the valence-band top, the study from r²SCAN's energies, in HSE06's gap of 5.3 eV, has (+1/0) at 4.31 eV; (0/−1) unsettled at 5.14 eV. That puts (+1/0) 1.03 eV below HSE06's conduction-band bottom. That study's energy at a charge of 0 isn't plain r²SCAN's, whose self-interaction tends to spread a carrier. The trapped electron's energy is taken from its orbital, as calculated in the same structure without that carrier. Not all of that study's levels are settled.", "At a charge of +1, it has 4 N at 2.02 to 2.05 Å, where Sc had 4 N at 2.02 to 2.06 Å. At a charge of −1, it has 3 N at 2.11 Å, where Sc had 4 N at 2.02 to 2.06 Å (of which 1 N is now 2.76 Å away), and one N atom has moved 0.8 Å away from the defect's site.", "The defect's own relaxation in DD-RSH-CAM gained 0.00 eV at +1, 0.09 eV at 0, 0.02 eV at −1, 0.02 eV at −2 and 0.02 eV at −3. With self-interaction taken out, the study in r²SCAN traps an electron 1.03 eV from the conduction-band bottom, at a charge of 0. Methods can differ by half an eV or more on such a carrier, even on one structure.", "The following capture's numbers are only for information, and aren't settled, since one of its two states isn't counted as stable. At a charge of −1 the defect can capture a hole from the valence-band top, which frees 5.17 eV. The atoms then move, by 4.0 amu^½ Å in mass-weighted distance, and give 1.37 eV to phonons, so the emission peaks at 3.79 eV. Of that relaxation, 0.22 eV is the correction for the cell's size, mostly for the ions' polarisation beyond it. The motion and its forces are only those within the cell. By the forces that set off that motion, the phonons' mean energy is 58 meV, and so the Huang–Rhys factor is 24. That makes the band 0.66 eV wide at half its height in the cold, and 0.74 eV at 300 K. The two states' parabolas cross 2.6 eV up, which is the classical barrier to capture without light. Any error in DD-RSH-CAM's gap passes into these energies. This capture is at the level (0/−1), 5.17 eV above the valence-band top and 0.84 eV below the conduction-band bottom. That isn't among the levels above, since the state at a charge of 0 misses being stable by 0.10 eV where it comes nearest. In that state, with one unpaired electron and 61% of the atoms' spin on one Sn and three N, it has 4 N at 2.08 to 2.11 Å, where Sc had 4 N at 2.02 to 2.06 Å."]}, "run_times": ["HSE06 single point, with a search for lower states, in our DFT code, 2 runs (64 atoms): 113 to 135 s each on 8 vCPUs (AMD EPYC).", "HSE06 relaxation, with a search for lower states, in our DFT code, 7 runs (64 atoms): 65 to 1,568 s each on 8 vCPUs (AMD EPYC, Intel Xeon).", "HSE06 band edges of the host in our DFT code (16 atoms): 15 s on 16 vCPUs (AMD EPYC).", "HSE06 relaxation of the host's own cell in our DFT code (16 atoms): 73 s on 8 vCPUs (Intel Xeon).", "HSE06 band edges of the host in our DFT code (16 atoms): 43 s on 8 vCPUs (AMD EPYC).", "DD-RSH-CAM single point, with a search for lower states, in our DFT code, 2 runs (64 atoms): 198 to 379 s each on 8 vCPUs (AMD EPYC, Intel Xeon).", "DD-RSH-CAM relaxation, with a search for lower states, in our DFT code, 8 runs (64 atoms): 95 to 920 s each on 8 vCPUs (AMD EPYC, Intel Xeon).", "DD-RSH-CAM band edges of the host in our DFT code (16 atoms): 23 s on 16 vCPUs (AMD EPYC).", "DD-RSH-CAM relaxation of the host's own cell in our DFT code (16 atoms): 127 s on 8 vCPUs (Intel Xeon).", "DD-RSH-CAM band edges of the host in our DFT code (16 atoms): 192 s on 8 vCPUs (Intel Xeon).", "HSE06 single point of a reference in our DFT code, 2 runs (2 atoms): 26 to 32 s each on 8 vCPUs (AMD EPYC).", "r²SCAN single point, with a search for lower states, in our DFT code, 4 runs (64 atoms): 20 to 55 s each on 8 vCPUs (AMD EPYC, Intel Xeon).", "r²SCAN single point of a reference in our DFT code, 2 runs (2 atoms): 5 to 8 s each on 8 vCPUs (AMD EPYC)."]}